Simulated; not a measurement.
{"formula": "BaVS3", "space_group": "P6_3/mmc", "property": "surface energy and work function", "of": {"face": "(1 1 -2 0)", "termination": "S, with BaVS at 1.63 Å beneath it as cut"}, "method": {"name": "r²SCAN on a slab", "program": "dft", "known_error": "In our r²SCAN tests on four faces of Fe and Ni, work functions were 0.25 to 1.0 eV too low, and Fe's mean surface energy matched measurement; other magnets' are untested."}, "notes": ["The slab was started in the crystal's magnetic order, and no other was tried at the face.", "The surface stress is rough: in our test on one face of a metal, it went from 0.8 to 1.9 N/m with the mesh and the thickness.", "The moments are sizes, for each element's outermost atoms, however deep those lie. Each is within a sphere whose radius is about 0.4 of its atom's shortest bond, so a change in that bond at the face changes the value by that alone.", "The cut parts a slightly buckled plane of atoms, and a face that ends in the whole plane can have very different values.", "The cut breaks 23.9 Ba–S (3.35 to 3.50 Å) bonds per nm², for the two new faces together.", "The slab is bare and stoichiometric. A learned potential (PET-OMat) chose its cut and starting positions, from which r²SCAN relaxed it, with its middle held. A reconstruction may have been missed, and no other thickness was tried.", "The remaining notes are on the crystal's structure and ground state.", "A real form can lie above another if it is made at high pressure or temperature. DFT can also misrank two forms, as r²SCAN puts rutile above anatase, and hcp Co above bcc.", "Without a U, r²SCAN can turn an insulating sulfide or selenide with moments into a metal, as r²SCAN did GaV₄S₈ in our tests, though most such metals had no gap in HSE06 either.", "r²SCAN can give a metal moments that are too large, or that the real one lacks, and can choose the wrong order."], "caution": "Some of these results are doubtful; see the notes after them.", "values": {"surface_energy_J_per_m2": 0.39, "work_function_eV": 4.86, "tensile_surface_stress_averaged_over_directions_N_per_m": 0.3, "outer_atoms_move_out_from_slab_middle_A": {"S": -0.08}, "moment_within_spheres_of_topmost_atoms_μB": {"V": 0.91}, "their_moment_within_spheres_in_the_crystal_μB": {"V": 1.13}}, "structure": {"cell": {"a": 6.7, "c": 5.769}, "sites": [["Ba", "2c", "1/3", "2/3", 0.25], ["V", "2a", 0, 0, 0], ["S", "6h", 0.8374, 0.6748, 0.25]], "relaxed_in": "r²SCAN", "starting_structure": "a measured one from the Crystallography Open Database", "slab": {"atoms": 40, "thickness_A": 13.4, "surface_cell": {"a": 5.77, "b": 11.61, "gamma": 90.0}}}, "ground_state": {"method": "r²SCAN", "program": "dft", "energy_above_hull_meV_per_atom": 44, "magnetic_order": "ferromagnetic"}, "notes_on_the_results": {"notes": ["The atoms of so soft a crystal can stay where the learned potential left them, with forces under the limit, so the outer atoms' moves are unsure.", "The remaining notes are on the crystal's structure and ground state.", "Another structure of this formula, a measured one (COD 1008375) in space group Cmc2_1, lies 29 meV per atom below the crystal.", "The V ions lie on a symmetry axis and, by a rough count from the net moment, may have their d level partly filled. Uniform strains that split it led to no clearly lower state, but no run started from a Jahn–Teller distortion that alternates from ion to ion. So r²SCAN could have missed a gap that needs such a distortion, or an order of the orbitals or charges."]}, "run_times": {"this_property": ["The learned potential PET-OMat, first guess at the structure, which DFT may not use (10 atoms): 12 s on 4 vCPUs (AMD EPYC).", "The learned potential PET-OMat, screening and relaxations of candidate slabs, 3 runs (at most 96 atoms): from 36 s (1 face) to 5.0 min (12 faces) on 16 vCPUs (AMD EPYC), summing to 7.2 min.", "r²SCAN relaxation in a fixed cell, 3 runs (spin-polarised, cell with vacuum): from 33 s (20 atoms, 42 k-points, 5 steps) to 2.2 min (30 atoms, 30 k-points, 6 steps) on 16 vCPUs (AMD EPYC), summing to 4.2 min.", "r²SCAN single point, 6 runs (spin-polarised): from 32 s (20 atoms, 90 k-points, cell with vacuum) to 6.6 min (10 atoms, 1,008 k-points) on 16 vCPUs, summing to 14 min.", "r²SCAN single point with band energies (30 atoms, 63 k-points, bands at 20 k-points, spin-polarised, cell with vacuum): 2.8 min on 16 vCPUs (AMD EPYC).", "Together these used 7.7 vCPU-hours.", "These runs were for 3 cuts of its faces together."]}}